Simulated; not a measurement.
{"formula": "Cs2NpO2F4", "space_group": "C2/m", "property": "effective masses", "method": {"name": "r²SCAN without spin–orbit coupling or phonons, as the bare bands' conductivity masses, averaged over each edge's carriers at 300 K", "program": "The DFT code and BoltzTraP2 26.3.1"}, "notes": ["A carrier's mass is the harmonic mean over directions.", "The distance to the next band is the least at one k-point, among the states within 0.1 eV of the edge.", "A density-of-states mass is that of one band with both spins which would hold as many carriers.", "The moments are held in their order, which a real crystal may have lost at 300 K. Another order, even of nearly the same energy, can halve or double a heavy mass.", "Values are capped at 50 mₑ. A heavier mass is only rough, and the interpolation's noise can make it far too light.", "In reality an actinide's 5f bands are much changed by spin–orbit coupling and by correlation, which are left out, so the figures for any edge that is made of them are only a rough guide.", "Coordinates of k are in the reciprocal axes of the conventional cell.", "The remaining notes are on the crystal's structure and ground state.", "A partly filled 5f shell has several states in r²SCAN, and a calculation can end in one that is up to 0.1 eV per atom above the lowest, with another gap and another ranking of the magnetic orders.", "The ground state's moments on neptunium are the spins alone, without the orbital moments that spin–orbit coupling brings. The real moments on neptunium, and their order, may be quite different, or they may vanish.", "r²SCAN puts the filled 5f levels of neptunium too high and the empty ones too low, so the real gap may be much wider than r²SCAN's, as it was by 1.5 to 2 eV in our tests of three dioxides.", "With spin–orbit coupling a gap in r²SCAN is usually too narrow, so it needn't be nearer the real one than the gap without.", "r²SCAN can choose the wrong magnetic order, or give one to a crystal that really has none."], "caution": "Some of these results are doubtful; see the notes after them.", "structure": {"cell": {"a": 11.015, "b": 6.635, "c": 4.999, "beta": 91.55}, "sites": [["Cs", "4i", 0.3366, 0, 0.6981], ["Np", "2a", 0, 0, 0], ["O", "4i", 0.1308, 0, 0.2212], ["F", "8j", 0.0857, 0.242, 0.7773]], "relaxed_in": "r²SCAN", "starting_structure": "a calculated one from the Alexandria database"}, "values": {"electron_mass_mₑ": 46, "electron_masses_by_direction_mₑ": {"along b": 16, "along c": "over 50", "normal to the bc plane": "over 50"}, "electron_density_of_states_mass_mₑ": 18, "effective_density_of_conduction_states_at_300_K_per_cm3": 1.9e+21, "conduction_bottom_at": "zone-boundary point k = (0.5, 0.5, 0)", "distance_to_the_next_conduction_band_of_its_spin_eV": 0.08, "distance_to_the_conduction_bottom_of_the_other_spin_eV": 0.2, "hole_mass_mₑ": "over 50", "hole_masses_by_direction_mₑ": {"along c": "over 50", "along b": "over 50", "normal to the bc plane": "over 50"}, "hole_density_of_states_mass_mₑ": 26, "effective_density_of_valence_states_at_300_K_per_cm3": 3.4e+21, "valence_top_at": "zone-boundary point k = (0.5, 0.5, 0)", "distance_to_the_next_valence_band_of_its_spin_eV": 1.49, "distance_to_the_valence_top_of_the_other_spin_eV": 1.02}, "ground_state": {"method": "r²SCAN", "program": "dft", "energy_above_hull_meV_per_atom": 0, "magnetic_order": "ferromagnetic", "kind_of_order_is_decided_in_this_method": false}, "notes_on_the_results": {"notes": ["Electrons, whose edge lies at the zone-boundary point k = (0.5, 0.5, 0): 16.2 mₑ along b, 280 along c and 54000 normal to the bc plane, with a harmonic mean of 45.9. Their density-of-states mass, that of one band with both spins which would hold as many carriers as all their valleys do, is 17.6 mₑ. At the edge's own wavevector, the next band of its spin lies 0.14 eV higher. Among the states within 0.1 eV of the edge, that vertical distance falls to about 0.08 eV. The other spin's edge lies about 0.20 eV higher.", "Holes, whose edge lies at the zone-boundary point k = (0.5, 0.5, 0): 120 mₑ along c, 3800 along b and 29000 normal to the bc plane, with a harmonic mean of 340. Their density-of-states mass, that of one band with both spins which would hold as many carriers as all their valleys do, is 26.2 mₑ. At the edge's own wavevector, the next band of its spin lies 1.57 eV lower. Among the states within 0.1 eV of the edge, that vertical distance falls to about 1.49 eV. The other spin's edge lies about 1.02 eV lower.", "The gap of these bands, 1.71 eV, is well under HSE06's, 4.23, so their edges may be other states than the real ones, or have other shapes.", "The remaining notes are on the crystal's structure and ground state.", "The magnetic order is undecided, since the lowest states are too close to rank with confidence."], "on_the_method": {"known_error": "We have no test on magnets or on bands as narrow as its electrons' and holes', whose masses depend strongly on the functional, and whose real carriers often hop as small polarons."}}, "run_times": {"this_property": ["r²SCAN single point with band energies, 5 runs (9 atoms, 240 k-points, spin-polarised): from 18 s (bands at 86 k-points) to 26 s (bands at 320 k-points) on 16 vCPUs (AMD EPYC), summing to 1.7 min.", "BoltzTraP2, band interpolation and Boltzmann transport (9 atoms, 6 bands, 107 irreducible k-points): 5 s on 4 vCPUs (AMD EPYC).", "Together these used 28 vCPU-minutes."]}}